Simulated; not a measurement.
{"formula": "Sr2MnTaO6", "space_group": "C2/m", "property": "altermagnetism and spin splitting", "method": {"name": "r²SCAN+U (U = 1.7 eV on Mn)", "program": "dft", "known_error": "Its classing of a given order agreed with a second analysis for all 137 antiferromagnets in our tests, so it is as sure as the calculated order and structure."}, "notes": ["The values leave out spin–orbit coupling.", "The remaining notes are on the crystal's structure and ground state.", "In our tests on oxides, the gap in r²SCAN with a U missed measured ones by 0.5 eV on average, and was about as often too wide as too narrow.", "r²SCAN+U can choose the wrong magnetic order, or give one to a crystal that really has none."], "values": {"is_altermagnet": false, "largest_spin_moment_within_a_sphere_μB": 3.34}, "structure": {"cell": {"a": 9.771, "b": 5.587, "c": 9.737, "beta": 109.57}, "sites": [["Sr", "4i", 0.1171, 0, 0.3703], ["Sr", "4i", 0.3656, 0, 0.1171], ["Mn", "2a", 0, 0, 0], ["Mn", "2d", 0, 0.5, 0.5], ["Ta", "4i", 0.2579, 0, 0.7452], ["O", "4i", 0.124, 0, 0.8518], ["O", "4i", 0.4175, 0, 0.6521], ["O", "8j", 0.1255, 0.2456, 0.1173], ["O", "8j", 0.1509, 0.2442, 0.6101]], "relaxed_in": "r²SCAN+U (U = 1.7 eV on Mn)", "starting_structure": "a calculated one from the Materials Project"}, "ground_state": {"method": "r²SCAN+U", "program": "dft", "energy_above_hull_meV_per_atom": 0, "magnetic_order": "antiferromagnetic"}, "notes_on_the_results": {"notes": ["In the calculated order, spins are opposed in all of the Mn1–Mn1 pairs at 5.59 Å and in all of the Mn2–Mn2 pairs at 5.59 Å. An element's sites are numbered as they come in the structure. The real crystal's pattern can be another.", "It isn't an altermagnet, since a translation takes one spin's atoms to the other's, which makes the two spins' bands the same at every k-point. None of the orders that were searched is one."]}}